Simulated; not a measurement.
{"formula": "Ba3HfS5", "space_group": "I4/mcm", "property": "effective masses", "method": {"name": "r²SCAN+rVV10 without spin–orbit coupling or phonons, as the bare bands' conductivity masses, averaged over each edge's carriers at 300 K", "program": "The DFT code and BoltzTraP2 26.3.1", "known_error": "In our tests against HSE06 with spin–orbit coupling, r²SCAN's mean masses were 8% off for the electrons of 12 semiconductors and 13% off for the holes of nine, which were mostly too light."}, "notes": ["A carrier's mass is the harmonic mean over directions.", "The distance to the next band is the least at one k-point, among the states within 0.1 eV of the edge.", "Coordinates of k are in the reciprocal axes of the conventional cell.", "The remaining notes are on the crystal's structure and ground state.", "The gap in r²SCAN+rVV10 is typically 20 to 30% too narrow, by our tests."], "structure": {"cell": {"a": 8.427, "c": 14.38}, "sites": [["Ba", "4a", 0, 0, 0.25], ["Ba", "8h", 0.1606, 0.6606, 0], ["Hf", "4b", 0, 0.5, 0.25], ["S", "4c", 0, 0, 0], ["S", "16l", 0.1554, 0.6554, 0.3507]], "relaxed_in": "r²SCAN+rVV10", "starting_structure": "a calculated one from the Alexandria database"}, "values": {"electron_mass_mₑ": 1.4, "electron_masses_by_direction_mₑ": {"in the ab plane": 1.9, "along c": 0.91}, "electron_density_of_states_mass_mₑ": 1.7, "effective_density_of_conduction_states_at_300_K_per_cm3": 5.7e+19, "conduction_bottom_at": "zone-boundary point k = (0, 0, 1)", "distance_to_the_next_conduction_band_eV": 0.35, "hole_mass_mₑ": 0.81, "hole_masses_by_direction_mₑ": {"in the ab plane": 1.6, "along c": 0.41}, "hole_density_of_states_mass_mₑ": 0.96, "effective_density_of_valence_states_at_300_K_per_cm3": 2.4e+19, "valence_top_at": "zone-boundary point k = (0, 0, 1)", "distance_to_the_next_valence_band_eV": 0.1}, "ground_state": {"method": "r²SCAN+rVV10", "program": "dft", "energy_above_hull_meV_per_atom": 75, "magnetic_order": "none"}, "run_times": {"this_property": ["r²SCAN+rVV10 single point with band energies, 6 runs (18 atoms, 16 k-points): from 7 s (bands at 18 k-points) to 76 s (bands at 320 k-points) on 16 vCPUs (AMD EPYC), summing to 3.6 min.", "BoltzTraP2, band interpolation and Boltzmann transport (18 atoms, 5 bands, 404 irreducible k-points): 6 s on 4 vCPUs (AMD EPYC).", "Together these used 57 vCPU-minutes."]}}